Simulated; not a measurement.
{"formula": "C10H16ClN2S4Sb", "space_group": "P-1", "property": "electric field gradients and quadrupole couplings", "method": {"name": "r²SCAN+rVV10", "program": "dft", "known_error": "In our tests on 74 crystals, 83 quadrupole couplings of various elements lay typically 10% from the measured ones, and within 25% four times in five, though small ones can be far off."}, "notes": ["The gradients are for atoms at rest. Vzz is the tensor's principal value of largest size. A coupling is the size of eQVzz/h, for the isotope's tabulated quadrupole moment Q (Stone, IAEA, INDC(NDS)-0833, 2021). A site's number counts its element's sites in the structure's order.", "Spin–orbit coupling is left out, which can move the gradients at and beside Sb. In our tests it moved some heavy elements' by next to nothing, and Bi's in Bi₂Se₃ by over half.", "Our tests had no ²H, and no ¹⁴N in a molecule. Where water or a CH₃, NH₃ or NH₄ group turns, a measured coupling is an average, and can be far smaller.", "The remaining notes are on the crystal's structure and ground state.", "In a crystal of molecules, the gap in r²SCAN+rVV10 was typically 35 to 45% narrower than by G₀W₀ in our tests."], "caution": "Some of these results are doubtful; see the notes after them.", "values": {"sites": {"N1": {"Vzz_1e21_V_per_m2": -6.43, "asymmetry": 0.01, "isotope": "14N", "quadrupole_coupling_size_MHz": 3.18, "highest_NQR_line_MHz": 2.39}, "N2": {"Vzz_1e21_V_per_m2": -7.04, "asymmetry": 0.02, "isotope": "14N", "quadrupole_coupling_size_MHz": 3.48, "highest_NQR_line_MHz": 2.62}, "H1": {"Vzz_1e21_V_per_m2": 2.65, "asymmetry": 0.06, "isotope": "2H", "quadrupole_coupling_size_MHz": 0.183, "highest_NQR_line_MHz": 0.14}, "H2": {"Vzz_1e21_V_per_m2": 2.78, "asymmetry": 0.02, "isotope": "2H", "quadrupole_coupling_size_MHz": 0.192, "highest_NQR_line_MHz": 0.145}, "H3": {"Vzz_1e21_V_per_m2": 2.73, "asymmetry": 0.02, "isotope": "2H", "quadrupole_coupling_size_MHz": 0.188, "highest_NQR_line_MHz": 0.142}, "H4": {"Vzz_1e21_V_per_m2": 2.68, "asymmetry": 0.05, "isotope": "2H", "quadrupole_coupling_size_MHz": 0.185, "highest_NQR_line_MHz": 0.141}, "H5": {"Vzz_1e21_V_per_m2": 2.69, "asymmetry": 0.06, "isotope": "2H", "quadrupole_coupling_size_MHz": 0.186, "highest_NQR_line_MHz": 0.143}, "H6": {"Vzz_1e21_V_per_m2": 2.65, "asymmetry": 0.06, "isotope": "2H", "quadrupole_coupling_size_MHz": 0.183, "highest_NQR_line_MHz": 0.14}, "H7": {"Vzz_1e21_V_per_m2": 2.72, "asymmetry": 0.06, "isotope": "2H", "quadrupole_coupling_size_MHz": 0.188, "highest_NQR_line_MHz": 0.144}, "H8": {"Vzz_1e21_V_per_m2": 2.75, "asymmetry": 0.02, "isotope": "2H", "quadrupole_coupling_size_MHz": 0.19, "highest_NQR_line_MHz": 0.144}, "H9": {"Vzz_1e21_V_per_m2": 2.77, "asymmetry": 0.01, "isotope": "2H", "quadrupole_coupling_size_MHz": 0.191, "highest_NQR_line_MHz": 0.144}, "H10": {"Vzz_1e21_V_per_m2": 2.8, "asymmetry": 0.01, "isotope": "2H", "quadrupole_coupling_size_MHz": 0.194, "highest_NQR_line_MHz": 0.146}, "H11": {"Vzz_1e21_V_per_m2": 2.76, "asymmetry": 0.02, "isotope": "2H", "quadrupole_coupling_size_MHz": 0.191, "highest_NQR_line_MHz": 0.144}, "H12": {"Vzz_1e21_V_per_m2": 2.71, "asymmetry": 0.01, "isotope": "2H", "quadrupole_coupling_size_MHz": 0.187, "highest_NQR_line_MHz": 0.141}, "H13": {"Vzz_1e21_V_per_m2": 2.79, "asymmetry": 0.02, "isotope": "2H", "quadrupole_coupling_size_MHz": 0.193, "highest_NQR_line_MHz": 0.146}, "H14": {"Vzz_1e21_V_per_m2": 2.72, "asymmetry": 0.05, "isotope": "2H", "quadrupole_coupling_size_MHz": 0.188, "highest_NQR_line_MHz": 0.143}, "H15": {"Vzz_1e21_V_per_m2": 2.63, "asymmetry": 0.05, "isotope": "2H", "quadrupole_coupling_size_MHz": 0.182, "highest_NQR_line_MHz": 0.139}, "H16": {"Vzz_1e21_V_per_m2": 2.71, "asymmetry": 0.06, "isotope": "2H", "quadrupole_coupling_size_MHz": 0.188, "highest_NQR_line_MHz": 0.143}, "Sb": {"Vzz_1e21_V_per_m2": -19.0, "asymmetry": 0.16, "isotope": "121Sb", "quadrupole_coupling_size_MHz": 250, "highest_NQR_line_MHz": 74.5}, "C1": {"Vzz_1e21_V_per_m2": 3.65, "asymmetry": 0.11}, "C2": {"Vzz_1e21_V_per_m2": 0.93, "asymmetry": 0.75}, "C3": {"Vzz_1e21_V_per_m2": 0.99, "asymmetry": 0.83}, "C4": {"Vzz_1e21_V_per_m2": 3.58, "asymmetry": 0.17}, "C5": {"Vzz_1e21_V_per_m2": 1.1, "asymmetry": 0.8}, "C6": {"Vzz_1e21_V_per_m2": 3.6, "asymmetry": 0.15}, "C7": {"Vzz_1e21_V_per_m2": 2.16, "asymmetry": 0.14}, "C8": {"Vzz_1e21_V_per_m2": 0.85, "asymmetry": 0.88}, "C9": {"Vzz_1e21_V_per_m2": 2.13, "asymmetry": 0.45}, "C10": {"Vzz_1e21_V_per_m2": 3.57, "asymmetry": 0.13}, "S1": {"Vzz_1e21_V_per_m2": 17.2, "asymmetry": 0.51, "isotope": "33S", "quadrupole_coupling_size_MHz": 28.8, "highest_NQR_line_MHz": 15.0}, "S2": {"Vzz_1e21_V_per_m2": 16.8, "asymmetry": 0.86, "isotope": "33S", "quadrupole_coupling_size_MHz": 28.3, "highest_NQR_line_MHz": 15.8}, "S3": {"Vzz_1e21_V_per_m2": 18.6, "asymmetry": 0.27, "isotope": "33S", "quadrupole_coupling_size_MHz": 31.2, "highest_NQR_line_MHz": 15.8}, "S4": {"Vzz_1e21_V_per_m2": 17.7, "asymmetry": 0.31, "isotope": "33S", "quadrupole_coupling_size_MHz": 29.6, "highest_NQR_line_MHz": 15.1}, "Cl": {"Vzz_1e21_V_per_m2": 11.5, "asymmetry": 0.04, "Vzz_axis": "towards a neighbouring Sb", "isotope": "35Cl", "quadrupole_coupling_size_MHz": 22.7, "highest_NQR_line_MHz": 11.3}}}, "structure": {"cell": {"a": 6.221, "b": 10.263, "c": 13.105, "alpha": 111.06, "beta": 91.19, "gamma": 102.71}, "sites": [["N", "2i", 0.1199, 0.2443, 0.0772], ["N", "2i", 0.3429, 0.87, 0.5733], ["H", "2i", -0.0044, 0.8408, 0.5605], ["H", "2i", 0.0462, 0.8952, 0.7412], ["H", "2i", 0.0625, 0.3838, 0.5971], ["H", "2i", 0.049, 0.4389, 0.1752], ["H", "2i", 0.0921, 0.039, 0.0839], ["H", "2i", 0.13, 0.905, 0.4636], ["H", "2i", 0.1496, 0.6684, 0.9407], ["H", "2i", 0.126, 0.2823, 0.3048], ["H", "2i", 0.189, 0.6764, 0.3552], ["H", "2i", 0.2345, 0.6793, 0.7413], ["H", "2i", 0.1455, 0.5934, 0.5571], ["H", "2i", 0.2925, 0.8409, 0.8587], ["H", "2i", 0.2943, 0.5235, 0.4438], ["H", "2i", 0.3306, 0.1717, 0.1606], ["H", "2i", 0.4307, 0.25, 0.5035], ["H", "2i", 0.4871, 0.2526, 0.3715], ["Sb", "2i", 0.4623, 0.6931, 0.1709], ["C", "2i", 0.0413, 0.6713, 0.8754], ["C", "2i", 0.0199, 0.1957, 0.2349], ["C", "2i", 0.1097, 0.6767, 0.429], ["C", "2i", 0.1282, 0.8314, 0.5066], ["C", "2i", 0.1606, 0.75, 0.8064], ["C", "2i", 0.1538, 0.1524, 0.1375], ["C", "2i", 0.2351, 0.2558, 0.9966], ["C", "2i", 0.2421, 0.6187, 0.495], ["C", "2i", 0.4327, 0.0002, 0.6468], ["C", "2i", 0.4398, 0.7453, 0.5513], ["S", "2i", 0.2065, 0.3761, 0.9352], ["S", "2i", 0.2755, 0.1278, 0.6696], ["S", "2i", 0.3133, 0.9546, 0.2826], ["S", "2i", 0.4177, 0.1498, 0.9476], ["Cl", "2i", 0.4711, 0.494, 0.7422]], "relaxed_in": "r²SCAN+rVV10", "starting_structure": "a measured one from the Crystallography Open Database"}, "ground_state": {"method": "r²SCAN+rVV10", "program": "dft", "energy_above_hull_meV_per_atom": 138, "magnetic_order": "none"}, "notes_on_the_results": {"notes": ["By Löwdin's projections, Cl's p orbital along the axis of Vzz holds 1.71 electrons, and the two across it 1.94 each on average. These counts move charge from anions to cations, so they compare only between sites with like neighbours, and to about 0.03 electron. In our tests such counts followed large changes of a gradient, but not always those of about 10%.", "Where the asymmetry is near 1, Vzz's sign and axis say little.", "The remaining notes are on the crystal's structure and ground state.", "Its volume ends 5% smaller than in the measured structure from which it began. The calculation leaves out thermal and zero-point expansion."]}, "run_times": {"this_property": ["r²SCAN+rVV10 single point with electric field gradients (68 atoms, 72 k-points): 34 s on 16 vCPUs (AMD EPYC).", "r²SCAN+rVV10 single point (68 atoms, 72 k-points): 57 s on 16 vCPUs (AMD EPYC).", "Together these used 24 vCPU-minutes."]}}